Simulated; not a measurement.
{"formula": "Gd2Si2O7", "space_group": "P4_12_12", "property": "relaxed structure and formation energy", "method": {"name": "r²SCAN", "program": "dft", "known_error": "On oxides and halides in our tests, it missed measured formation enthalpies by 0.07 eV per atom and volumes by 1% on average. Its competing phases and elements may have used any of our builds. Put on one zero, their energies agreed within 0.13 meV per atom in nine of ten, but about one magnetic run in fifty ended in another state."}, "notes": ["A learned potential took the relaxation's first steps, and DFT finished it. No distortion of lower symmetry was looked for, except any that an order of spins or orbitals brings, so the crystal may be unstable against one.", "The hull is built from a list of measured and predicted phases of these elements, in the same method. Most of those were relaxed by a learned potential and then loosely by DFT, which in a few left the potential's cell as it was.", "A label such as O1 counts that element's sites, in the structure's order.", "The formation energy is relative to ferromagnetic hcp Gd, diamond Si and O₂ molecules.", "The gap in r²SCAN is typically 20 to 30% too narrow, by our tests.", "r²SCAN can choose the wrong magnetic order, or give one to a crystal that really has none."], "caution": "Some of these results are doubtful; see the notes after them.", "values": {"formation_energy_eV_per_atom": -3.432, "energy_above_hull_meV_per_atom": 12, "cohesive_energy_eV_per_atom": 6.82, "band_gap_eV": 5.0, "gap_is_direct": false, "least_direct_gap_eV": 5.01, "density_g_per_cm3": 5.79, "volume_Å3_per_atom": 12.59, "magnetic_order": "antiferromagnetic", "kind_of_order_is_decided_in_this_method": false, "net_moment_μB_per_formula_unit": 0.0, "dimensions_of_bonding": 3, "is_polar": false, "nearest_neighbours_Å": {"Si–O": 1.62, "Gd–O": 2.23}, "neighbours": {"Gd": "7 O at 2.23 to 2.58 Å [1 more O at 3.36 Å]", "Si": "4 O (2 at 1.62, 1 at 1.65 and 1 at 1.66 Å) [SiO₄ tetrahedron, angles 98 to 121°]", "O1": "2 Si at 1.65 Å (141° apart)", "O2": "1 Si at 1.62 Å and 2 Gd at 2.23 and 2.41 Å", "O3": "1 Si at 1.66 Å and 3 Gd (1 at 2.30, 1 at 2.49 and 1 at 2.58 Å)", "O4": "1 Si at 1.62 Å and 2 Gd at 2.28 and 2.33 Å"}, "shortest_distances_of_other_pairs_Å": {"Si–Si": 3.12, "Gd–Si": 3.2, "Gd–Gd": 3.58}, "lowest_mixture_of_other_formulas": [{"formula": "Gd2SiO5", "space_group": "P2_1/c", "share_of_atoms": 0.727, "formation_energy_eV_per_atom": -3.57, "structure_is_from": "the Materials Project"}, {"formula": "SiO2", "space_group": "P3_221", "share_of_atoms": 0.273, "formation_energy_eV_per_atom": -3.021, "structure_is_from": "the Materials Project"}], "energy_above_that_mixture_meV_per_atom": -12}, "measured": ["Measured on Gd2Si2O7 (phase not stated): density 5.34 g/cm³.", "Measured on Gd2Si2O7 (type E (orthorhombic), Pna21): density 5.38 g/cm³ (powder, 293 K, pycnometer).", "Measured on Gd2Si2O7 (Pna21): density 5.46 g/cm³ (X-ray density).", "Measured on Gd2Si2O7 (P-1): volume 12.29 Å³/atom (diffraction)."], "structure": {"cell": {"a": 6.729, "c": 12.237}, "sites": [["Gd", "8b", 0.1208, 0.3471, 0.1169], ["Si", "8b", 0.0966, 0.1561, 0.6252], ["O", "4a", 0.8152, 0.8152, 0], ["O", "8b", 0.0211, 0.0661, 0.8784], ["O", "8b", 0.0497, 0.6653, 0.1731], ["O", "8b", 0.1385, 0.2957, 0.3007]], "relaxed_in": "r²SCAN", "before_relaxation": {"source": "a calculated one from the Open Quantum Materials Database", "space_group": "P4_12_12", "cell": {"a": 6.69, "c": 12.186}, "sites": [["Gd", "8b", 0.1227, 0.3485, 0.1163], ["Si", "8b", 0.0983, 0.1554, 0.6258], ["O", "4a", 0.8123, 0.8123, 0], ["O", "8b", 0.0229, 0.0667, 0.8781], ["O", "8b", 0.051, 0.6652, 0.1745], ["O", "8b", 0.1382, 0.2998, 0.2997]]}}, "notes_on_the_results": {"notes": ["Through its 7 O, Gd shares edges with 5 Gd and 1 Si, and corners with 5 Si. Through its 4 O, Si shares an edge with 1 Gd, and corners with 5 Gd and 1 Si (Si–O–Si 141°).", "The crystal lies 12 meV per atom above another structure of this formula, a measured one (COD 8103805) in space group P-1. That structure has a formation energy of −3.444 eV per atom and 12.3 Å³ per atom, and is listed with 44 atoms in its primitive cell. On its own mesh of k-points, that structure's gap is 4.4 eV in r²SCAN (a full calculation may find another magnetic order, and a gap that differs by about 1 eV).", "The magnetic order is undecided, since the lowest states are too close to rank with confidence.", "The band gap is indirect, from X to M. The least direct gap lies at X."]}, "run_times": {"relaxation_and_ground_state": ["The learned potential PET-OMat, first guess at the structure, which DFT may not use (44 atoms): 17 s on 4 vCPUs (AMD EPYC).", "r²SCAN single point, 2 runs (44 atoms, 16 k-points, spin-polarised): 30 s (light settings) and 57 s on 4 vCPUs (AMD EPYC).", "r²SCAN single point, 32 runs (spin-polarised): from 12 s (44 atoms, 16 k-points, light settings) to 1.8 min (44 atoms, 64 k-points) on 16 vCPUs, summing to 12 min.", "r²SCAN relaxation (44 atoms, 16 k-points, spin-polarised, 6 steps): 32 s on 16 vCPUs (AMD EPYC).", "r²SCAN single point with band energies, 2 runs (44 atoms, 64 k-points, spin-polarised): 74 s (bands at 41 k-points) and 1.9 min (bands at 34 k-points) on 16 vCPUs (AMD EPYC).", "Together these used 4.3 vCPU-hours."]}}